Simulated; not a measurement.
{"formula": "Nb2V2CoNi", "space_group": "Amm2", "property": "Bader charges", "method": {"name": "r²SCAN, with Bader's analysis of the density", "program": "our DFT code", "known_error": "In our tests on over 100 crystals, our DFT code's and VASP's mean charges of an element differed by 0.01 e in the median, and by about 0.3 e at most, in perchlorates, where our DFT code's match a calculation with all the electrons."}, "notes": ["Sites are numbered by element in the order of the structure's list, and are given only where an element's atoms differ by 0.05 e or more.", "A Bader charge is not an oxidation state: in a salt it's usually smaller, and in an alloy it also counts how the atoms share the space.", "Our own script averages the atoms' charges, and gives any maximum of the density on a bond between two like atoms of a non-metal or metalloid to those atoms.", "Electrons between the atoms, as in an electride, count as an atom's unless the density has a maximum there.", "The remaining notes are on the crystal's structure and ground state.", "r²SCAN puts the magnetic metals Cr, Fe and Co too low in energy beside many of their compounds, so one that has been made can seem unstable, most of all where that element is among its competing phases.", "r²SCAN can give a metal moments that are too large, or that the real one lacks, and can choose the wrong order."], "values": {"mean_charges_e": {"Nb": 0.67, "V": 0.29, "Co": -1.09, "Ni": -0.84}, "charges_of_unlike_sites_e": {"V1": 0.13, "V2": 0.68, "V3": 0.18}, "mean_basin_volumes_Å3": {"Nb": 15.6, "V": 11.8, "Co": 14.7, "Ni": 13.7}}, "structure": {"cell": {"a": 8.001, "b": 4.906, "c": 8.471}, "sites": [["Nb", "4c", 0.1943, 0, 0], ["Nb", "4c", 0.3141, 0, 0.3337], ["V", "2a", 0, 0, 0.4909], ["V", "2b", 0.5, 0, 0.8107], ["V", "4d", 0, 0.2479, 0.2463], ["Co", "4c", 0.2547, 0, 0.6615], ["Ni", "4e", 0.5, 0.2449, 0.0624]], "relaxed_in": "r²SCAN", "starting_structure": "a calculated one, made by putting other elements into a structure from the Materials Project or the Crystallography Open Database and relaxing it with the learned potential PET-OMat"}, "ground_state": {"method": "r²SCAN", "program": "our DFT code", "energy_above_hull_meV_per_atom": 24, "magnetic_order": "antiferromagnetic"}, "run_times": {"this_property": ["Our DFT code, r²SCAN single point with Bader charges (24 atoms, 300 k-points, spin-polarised): 6.9 min on 16 vCPUs (AMD EPYC)."]}}